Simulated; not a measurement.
{"film": "amorphous In–Ga–Zn oxide (In:Ga:Zn = 1:3:2)", "defect": "an oxygen vacancy", "method": "Plane-wave PAW DFT in VASP 6.6.1, with the potentials In_d, Ga_d_GW, Zn, O and H, at 450 eV, in a periodic amorphous cell of about 72 metal atoms, made self-consistent at the one k-point (¼, ¼, ¼). Each run begins with a rough one in PBEsol, which in a charged cell gives a BRMIX warning, as it starts from neutral atoms. Every run is a single point at a structure that r²SCAN relaxed in our DFT code, in a cell that a learned potential had quenched. A defect's structure is a minimum from a search about one site. It needn't be the lowest there, nor its charge the stable one. The cell has one defect for about 100 O, and a uniform background cancels any charge. Its O are matched to the perfect film's by the least movement, which also names any vacant site, and a distance from the defect is from the nearest of that site and its H. r²SCAN and LAK are meta-GGAs, and HSE06 is a screened hybrid. A shift is a core electron's binding energy, as XPS sees it, less its element's mean in the perfect cell. An initial-state shift has no hole, and is that of the depth of r²SCAN's 1s level, for the metals too. A shift with the hole comes from the cost in total energy of taking an electron from one atom's O 1s, In 3d, Ga 2p or Zn 2p shell and out of the cell, while the valence electrons relax, without spin, and the atoms and the other core electrons are held. That cost less the 1s level's depth is set against its mean over eight O, or two atoms of that metal, drawn at random from the perfect cell, and the difference is added to the initial-state shift. A defect's cell is aligned with the perfect one on the levels of the half of the atoms that lie furthest from the defect. The atoms described are any hydroxyl's O, the nearest metal to any H on metal and, where electrons are trapped, the nearby metal or pair of metals whose spheres gain most s electrons in r²SCAN. Beside an H, those must also match the metals that hold the electrons in our DFT code. If that leaves no O or no metal, the most changed one is added, which is that within 4 Å whose 1s level the defect moves most, up or down. In, Ga and Zn count as bonded to O within 2.65, 2.35 and 2.5 Å, and to H within 2.45, 2.2 and 2.25, and H to O within 1.3.", "film's_making": "The film is modelled by 8 cubic, periodic and stoichiometric cells of 168 atoms, with no surface and no hydrogen of their own. A learned potential cooled each from a melt, at 10 K/ps from 1,900 to 700 K, at no pressure. r²SCAN relaxed the cells to zero pressure, though a cube keeps a shear stress of about 1 GPa, and aged them: it put a vacancy (neutral, and +2) or a proton at each O, or a hydride beside each metal atom, relaxed, undid that and relaxed again, and kept any form that was over 0.04 eV lower with no O–O or metal–metal bond. A wider search can still find lower ones. A sputtered or ALD film isn't made so, and its structure may differ.", "known_errors": "An initial-state shift can have the wrong sign beside a defect: in our first 450 or so defects, r²SCAN's hole added 0.4 to 1.0 eV at a hydroxyl, and took 0.3 to 1.0 eV from a metal with trapped electrons, 0.2 ± 0.1 from a hydride's metal and 0.1 ± 0.2 from an O beside a vacancy. Beside a charged defect that was alone, with no free carriers, the shifts would be roughly 0.2 eV higher for each positive charge and lower for each negative one, which can be 100% of them, and that isn't added. The few drawn atoms leave the zero of the shifts with a hole unsure by about 0.04 eV, or 8% of a shift of 0.5 eV. In five defects' cells, a cutoff of 600 eV or four k-points moved r²SCAN's shifts by at most 0.01 eV, or 2% of their mean size. Between gases, such shifts were within about 5% of those of PySCF with all electrons, though each metal had only two or three gases. No larger cell was tried, and no second code has repeated a film.", "lab_check": "Against hydroxyls' measured O 1s shifts in eight crystalline hydroxides and oxyhydroxides, r²SCAN's were 14% (0.16 eV) off on average, mostly too small, which passes our bar of 25%. LAK's and HSE06's were 12% off. In amorphous InGaZnO₄, ZnGa₂O₄ and ZnAl₂O₄, seven separations of O 1s from a metal's line, less the same in that metal's own oxide, were 92% (0.23 eV) off in r²SCAN, which misses that bar, though the sources themselves scatter by 0.1 to 0.3 eV. The shifts of metal–metal bonds in GaSe and InSe had the right sign and were 33% too small, but are too few for a test. No shift at a vacancy or a hydride was checked.", "series": "XPS shifts: oxygen vacancies in amorphous In–Ga–Zn oxide (In:Ga:Zn = 1:3:2)", "cell": {"name": "cell 2, site 167", "atoms_with_no_defect": "In12 Ga36 Zn24 O96", "side_Å": 12.81, "film's_density_g/cm³": 5.48}, "charge": "0", "metals_about_the_vacant_site_in_the_perfect_film": "InGaZn", "atoms_within_4_Å_of_the_defect_or_described_below,_by_their_numbers_in_this_cell,_xyz_in_Å": "the vacant site: 0.00 0.00 0.00; Zn 64: 0.97 -1.00 -0.90; In 4: 1.58 0.94 0.89; Ga 40: -2.47 0.78 0.11; O 152: -1.40 2.17 0.76; O 132: 0.40 0.45 2.67; O 101: -2.40 0.64 -1.73; O 162: -2.88 -1.04 0.29; O 96: 1.87 -2.46 0.07; Zn 52: 0.04 -1.41 2.91; O 148: 0.42 -2.02 -2.56; O 110: -0.40 2.77 -1.94; Ga 18: -0.48 3.52 -0.25; O 111: 1.26 3.33 0.46; O 137: -1.38 -2.59 2.24; O 145: 3.39 1.81 -0.07; O 128: 3.33 -0.64 1.83; Ga 28: 3.50 -1.62 0.25; O 86: -0.87 -3.74 -0.65; Ga 33: -2.92 -1.64 2.03; Ga 44: -2.13 2.35 -2.33; O 117: -2.78 0.01 2.80", "about_this_form": ["The perfect film here is a lower form of the cell, to which the search for this defect led, though the drawn atoms are the first form's."], "atoms": [{"line": "O 1s of atom 86", "is": "the most changed O within 4 Å", "neighbours_(and_how_many_O_each_metal_has)": "Ga at 1.82 Å (4 O), Ga at 1.83 Å (4 O), Zn at 2.06 Å (4 O)", "from_the_defect_Å": 3.9, "in_the_perfect_film": "Ga at 1.86 Å (4 O), Ga at 1.87 Å (4 O), Zn at 2.16 Å (4 O), Zn at 2.33 Å (4 O)", "moved_from_there_Å": 0.17, "initial-state_shift_in_r²SCAN_eV": -0.16, "of_which_the_change_from_the_perfect_film_eV": -0.46, "shift_with_the_hole_eV": {"r²SCAN": -0.03, "LAK": -0.02, "HSE06": -0.03}}, {"line": "In 3d of atom 4", "is": "a metal with a share of the trapped electrons", "neighbours": "O at 2.19, 2.23, 2.35, 2.45 and 2.55 Å; nearest metal Zn at 2.72 Å", "from_the_defect_Å": 2.04, "in_the_perfect_film": "O at 2.07, 2.10, 2.16, 2.25, 2.42 and 2.44 Å; nearest metal Zn at 3.14 Å", "moved_from_there_Å": 0.25, "s_electrons_gained_in_r²SCAN": 0.12, "initial-state_shift_in_r²SCAN_eV": 0.01, "of_which_the_change_from_the_perfect_film_eV": 0.04, "shift_with_the_hole_eV": {"r²SCAN": -0.61, "LAK": -0.56, "HSE06": -0.69}}, {"line": "Zn 2p of atom 64", "is": "a metal with a share of the trapped electrons", "neighbours": "O at 1.97 and 2.02 Å; nearest metal In at 2.72 Å", "from_the_defect_Å": 1.66, "in_the_perfect_film": "O at 1.86, 1.93, 1.95 and 2.33 Å; nearest metal Zn at 2.87 Å", "moved_from_there_Å": 0.84, "s_electrons_gained_in_r²SCAN": 0.09, "initial-state_shift_in_r²SCAN_eV": 0.82, "of_which_the_change_from_the_perfect_film_eV": 0.53, "shift_with_the_hole_eV": {"r²SCAN": 0.04, "LAK": -0.02, "HSE06": 0.03}}], "other_atoms_within_4_Å": {"columns": "the atom (and its neighbours), its distance from the defect in Å, its initial-state shift in r²SCAN, and the change in that from the perfect film, in eV", "rows": ["Ga 40 (4 O) 2.59 0.65 0.41", "O 152 (Ga2Zn) 2.69 0.28 0.13", "O 132 (In2Zn) 2.74 -0.69 -0.15", "O 101 (Ga2Zn) 3.03 0.09 0.18", "O 162 (Ga3) 3.08 0.74 0.24", "O 96 (GaZn2) 3.09 -0.42 -0.22", "Zn 52 (4 O) 3.24 -0.16 -0.05", "O 148 (Ga2Zn) 3.28 0.39 -0.02", "O 110 (Ga2Zn) 3.40 -0.51 0.04", "Ga 18 (4 O) 3.56 -0.12 0.05", "O 111 (InGa2Zn) 3.59 0.15 0.10", "O 137 (Ga2Zn) 3.69 0.23 0.04", "O 145 (InGa2) 3.84 -0.85 -0.24", "O 128 (In2GaZn) 3.86 0.23 -0.21", "Ga 28 (4 O) 3.87 -0.18 -0.03", "Ga 33 (4 O) 3.91 0.31 0.09", "Ga 44 (4 O) 3.93 -0.25 0.09", "O 117 (In2Ga) 3.95 -0.19 0.14"]}, "initial-state_shifts_in_r²SCAN_of_the_cell's_95_O": {"mean_change_from_the_perfect_film_of_the_13_within_4_Å_eV": -0.03, "greatest_eV": {"here": 1.17, "at_the_same_sites_in_the_perfect_film": 1.11}, "number_over_+0.8_eV": {"here": 4, "at_the_same_sites_in_the_perfect_film": 3}}, "mean_seconds_for_one_hole_on_16_vCPUs,_with_the_last_two_starting_from_r²SCAN's_orbitals": {"the start in PBEsol": 304, "r²SCAN": 500, "LAK": 464, "HSE06": 2963}, "run_times": ["r²SCAN ground state, with core levels and field gradients, in VASP, 2 runs (167 to 168 atoms): 677 to 809 s each on 16 vCPUs (AMD EPYC, Intel Xeon).", "single points with a core hole in r²SCAN, then LAK, then HSE06, in VASP, 3 runs (167 atoms): 3,558 to 4,697 s each on 16 vCPUs (AMD EPYC, Intel Xeon).", "LAK ground state, with core levels and field gradients, in VASP (167 atoms): 573 s on 16 vCPUs (AMD EPYC).", "HSE06 ground state, with core levels and field gradients, in VASP (167 atoms): 3,144 s on 16 vCPUs (AMD EPYC)."]}